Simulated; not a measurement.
{"formula": "Mg3Se2S", "space_group": "Cc", "property": "point defect", "of": {"defect": "Br on Se's site", "site": ["Se", "4a", 0.3811, 0.0839, 0.1337]}, "method": {"name": "r²SCAN+rVV10 supercell at one k-point, searched from several starting structures in PBEsol, corrected for its size, and set against HSE06's band edges", "program": "VASP 6.6.1, with our DFT code for the band edges and the permittivity, and pydefect 0.10.1 for the correction", "known_error": "Twenty donors' levels were 0.15 eV from measured ones on average, but the seven deeper than 0.1 eV were 0.4 off and the worst 1.4; formation energies were 0.5 eV off for Schottky and Frenkel pairs, nearly all in halides, and a like calculation of neutral oxygen vacancies was 0.8 eV off."}, "notes": ["The remaining notes are on the crystal's structure and ground state.", "The gap in r²SCAN+rVV10 is typically 20 to 30% too narrow, by our tests."], "caution": "Some of these results are doubtful; see the notes after them.", "structure": {"cell": {"a": 7.143, "b": 12.379, "c": 7.138, "beta": 109.4}, "sites": [["Mg", "4a", 0, 0.0774, 0], ["Mg", "4a", 0.0032, 0.2436, 0.5133], ["Mg", "4a", 0.0176, 0.4162, 0.0138], ["Se", "4a", 0.3811, 0.0839, 0.1337], ["Se", "4a", 0.3824, 0.2525, 0.6336], ["S", "4a", 0.3818, 0.4186, 0.1342]], "relaxed_in": "r²SCAN+rVV10", "starting_structure": "a calculated one from the Alexandria database"}, "values": {"host_band_gap_eV": 3.85, "stable_charges": [1, 0], "transition_levels": [{"charges": "+1/0", "above_valence_band_eV": 3.77, "below_conduction_band_eV": 0.08, "kind": "shallow donor"}], "formation_energy_with_fermi_level_at_valence_band_top_eV": {"+1": -2.27, "0": 1.5, "-1": 5.66}, "formation_energy_with_fermi_level_in_mid_gap_eV": -0.35, "growth_for_these_energies": {"favours_the_defect": "most", "chemical_potentials_from_elements_at_0_K_eV": {"Br": -2.56, "Se": -2.95}, "in_equilibrium_with": ["the phases into which the crystal would decompose, in its place", "elemental Mg", "solid MgSe from the Materials Project", "solid MgBr₂ from the Materials Project"]}}, "ground_state": {"method": "r²SCAN+rVV10", "program": "our DFT code", "energy_above_hull_meV_per_atom": 39, "magnetic_order": "none"}, "notes_on_the_results": {"notes": ["Charges from +1 to −1 were calculated, in a supercell of 48 atoms whose images lie 10.9 Å apart. There, at one mean-value k-point, away from Γ, VASP relaxed twelve defect structures with PBEsol, and then, with r²SCAN+rVV10, the best at each charge that the defect held. A relaxation stops, often at its first step in the second functional, once it is predicted to gain under 4 meV more in the first or 8 meV in the second, and that gain is counted. One that runs out of steps may have up to 50 meV left. The size correction (after Kumagai and Oba) uses a static permittivity of 6.5. Of two sites it is on the one that is lowest at a charge of +1, by 0.00 eV in PBEsol. Its other charges were started only there, and on another site its levels may differ.", "Aligned by the mean electrostatic potential, HSE06's valence-band top lies 0.36 eV below r²SCAN+rVV10's, and its conduction-band bottom 0.03 eV above r²SCAN+rVV10's, whose gap is 3.46 eV with the supercell's settings. Unless it is said below, a deep level stays put while those edges move, so its depth changes by that edge's shift.", "The level (+1/0) is shallow: no deeper state of its electron was found by a search that began in PBEsol, and a hydrogen-like model with a calculated band mass of 0.24 free-electron masses binds it by roughly 0.076 eV. No negative state was found to be stable in the gap (though the crossing (+1/−1) lies only 0.12 eV inside the conduction band).", "At a charge of +1, it has 4 Mg at 2.75 Å, where Se had 4 Mg at 2.56 Å.", "At a charge of −1 it or the atoms near it can rearrange, but the best such structure that was found misses being stable by 0.31 eV where it comes nearest: it has 4 Mg at 2.57 to 2.93 Å, where Se had 4 Mg at 2.56 Å, and lies 0.5 Å off the site.", "These energies put the crystal 39 meV per atom above its competing phases of other formulas, so it is taken as level with them, which narrows the chemical potentials' range or fixes them.", "Br₂ is taken as no richer than at 1000 K and 1 bar, and all else is at 0 K. With the Fermi level less than 2.27 eV above the valence-band top its energy is below zero, so it would form until it had pushed the Fermi level back.", "Only the nearest neighbours are listed, so longer bonds may be left out. HSE06 often makes so wide a gap too narrow, by a few tenths of an eV or, in the widest, by over 2 eV, so levels may lie further from one edge or both than is given, and one just inside the true gap may be missed. The edges' error also passes into the formation energies of charged states, and of those with a shallow or localised carrier."]}, "run_times": {"this_property": ["Our DFT code, r²SCAN single point (12 atoms, 36 k-points): 11 s on 4 vCPUs (Intel Xeon Platinum 8488C).", "Our DFT code, r²SCAN single point (12 atoms, 135 k-points): 3 s on one H100 GPU.", "Our DFT code, r²SCAN single point with band energies, 3 runs (12 atoms): from 11 s (36 k-points, bands at 13 k-points) to 34 s (36 k-points, bands at 78 k-points) on 4 vCPUs, summing to 62 s.", "Our DFT code, HSE06 single point with band energies (12 atoms, 3×3×3 k-mesh, bands at 3 k-points): 65 s on 16 vCPUs (AMD EPYC).", "Our DFT code, r²SCAN DFPT Γ-point phonons, permittivity and Born charges with their ground state (12 atoms, 36 k-points, further k-points of its own for the field's response): 52 s on 16 vCPUs (AMD EPYC).", "pydefect, finite-size charge corrections, 11 runs: 2 to 3 s each on 4 vCPUs (AMD EPYC), summing to 26 s.", "Its runs, timed or not, include those on the perfect crystal, and any on an element, but not those behind its hull of competing phases."]}}